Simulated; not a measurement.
{"film": "amorphous In–Zn oxide (In:Zn = 1:2)", "defect": "one H in an oxygen vacancy", "method": "Plane-wave PAW DFT in VASP 6.6.1, with the potentials In_d, Ga_d_GW, Zn, O and H, at 450 eV, in a periodic amorphous cell of about 72 metal atoms, made self-consistent at the one k-point (¼, ¼, ¼). Each run begins with a rough one in PBEsol, which in a charged cell gives a BRMIX warning, as it starts from neutral atoms. Every run is a single point at a structure that r²SCAN relaxed in our DFT code, in a cell that a learned potential had quenched. A defect's structure is a minimum from a search about one site. It needn't be the lowest there, nor its charge the stable one. The cell has one defect for about 100 O, and a uniform background cancels any charge. Its O are matched to the perfect film's by the least movement, which also names any vacant site, and a distance from the defect is from the nearest of that site and its H. r²SCAN and LAK are meta-GGAs, and HSE06 is a screened hybrid. A hyperfine coupling, as ESR or ENDOR sees it, is between the cell's one unpaired electron and a nucleus, with the atoms at rest, scalar relativity and no spin–orbit coupling. It has an isotropic (Fermi contact) part and a dipolar one, and its principal values include both. The core's polarisation is included for O, and left out for the metals. The nuclear g-factors are 5.586 for ¹H, −0.758 for ¹⁷O, 1.231 for ¹¹⁵In, 1.344 for ⁶⁹Ga and 0.350 for ⁶⁷Zn, from PySCF's table. An atom's spin is that within its own sphere, so the atoms' spins add up to less than one, and H's small sphere holds only about 37% of a neutral H atom's. The spread is the share of the atoms over which the spin lies, by the participation ratio of their spins' sizes. The pattern's standard deviation is that in field of all the ESR lines together, resolved splittings included, from the couplings of all the cell's In, Ga and H, taken as those isotopes, over all directions, at a g of 2 and in a much greater field. It isn't one line's width, and where one nucleus gives most of it, ESR may see separate lines. In, Ga and Zn count as bonded to O within 2.65, 2.35 and 2.5 Å, and to H within 2.45, 2.2 and 2.25, and H to O within 1.3.", "film's_making": "The film is modelled by 7 cubic, periodic and stoichiometric cells of 156 atoms, with no surface and no hydrogen of their own. A learned potential cooled each from a melt, at 10 K/ps from 1,900 to 700 K, at no pressure. 1 more of this film's cells was dropped for beginning to crystallise. r²SCAN relaxed the cells to zero pressure, though a cube keeps a shear stress of about 1 GPa, and aged them: it put a vacancy (neutral, and +2) or a proton at each O, or a hydride beside each metal atom, relaxed, undid that and relaxed again, and kept any form that was over 0.04 eV lower with no O–O or metal–metal bond. A wider search can still find lower ones. A sputtered or ALD film isn't made so, and its structure may differ.", "known_errors": "Such a form is almost never the stable one, and many sites have none. Of about 2,100, 99% lay over the mean of the two neighbouring charges in HSE06, and a neutral H atom by 1.7 to 3.2 eV. In eight small radicals in r²SCAN, each element's largest principal values were on average within 3% of those of PySCF with all electrons. In another, whose spin lies in a p orbital of O, r²SCAN's isotropic part there was 50% too large, and HSE06's 4%. At a Zn with spin in its d shell, the core's term that is left out can exceed the isotropic coupling. In six defects' cells in r²SCAN, four k-points moved the largest isotropic coupling by at most 3%, though in three the gap closed, so a larger cell, which wasn't tried, might not hold the electron so. LAK's and HSE06's values are at r²SCAN's structure, and would differ at their own. No second code has repeated a film.", "lab_check": "Against the largest principal values at ten nuclei, of interstitial Zn in ZnSe, H in CaF₂, muonium in MgO and the radicals ZnH, GaO and InO, HSE06's median miss was 5%, with eight within 30%, which passes our bars of 15% and three quarters. r²SCAN's was 5%, and LAK's 6%. But the only Ga and In among them, in GaO and InO, were 46 and 68% too small in HSE06, 30 and 44% in r²SCAN, and 10 and 12% in LAK. We found no measured coupling of a vacancy, or in a film.", "series": "Hyperfine couplings: single H atoms in oxygen vacancies in amorphous In–Zn oxide (In:Zn = 1:2)", "cell": {"name": "cell 4, site 146", "atoms_with_no_defect": "In24 Zn48 O84", "side_Å": 12.48, "film's_density_g/cm³": 6.17}, "charge": "0", "hydrogen_is": "H on metal", "metals_about_the_vacant_site_in_the_perfect_film": "In2Zn", "atoms_within_4_Å_of_the_defect_or_described_below,_by_their_numbers_in_this_cell,_xyz_in_Å": "the vacant site: -1.35 0.42 1.92; H 155: 0.00 0.00 0.00; Zn 51: 0.29 -0.71 -1.46; In 13: -2.86 1.11 1.29; Zn 66: -0.44 1.81 2.64; In 17: 1.58 0.18 0.95; In 20: -1.05 -1.81 2.69; O 138: -2.73 -1.47 1.48; Zn 27: 0.15 2.42 -0.77; O 127: 0.79 2.15 1.17; O 142: 0.25 1.28 -2.35; O 92: 0.96 -1.43 2.12; O 77: -1.50 -1.44 -1.79; O 84: 0.98 -2.54 -0.76; O 128: 0.26 1.00 4.24; O 153: -1.82 2.37 -0.27; O 136: -4.48 0.31 2.71; O 96: 3.26 -0.17 -0.31; O 116: -3.78 0.24 -0.45; O 101: 1.83 -1.03 -2.74; O 145: -0.92 3.42 3.58; O 115: -0.96 -1.66 4.75; O 82: -3.88 2.99 1.75; Zn 41: -2.82 1.48 -1.72; Zn 25: 1.02 -3.35 0.94; In 8: -3.09 -1.88 -0.59; Zn 43: 3.05 -1.88 -1.44; O 151: 3.07 0.83 2.29; Zn 70: -4.80 -1.46 1.87", "electrons": "one more than O²⁻, OH⁻, H⁻ and H₂ need", "spin's_spread": {"r²SCAN": 0.061, "LAK": 0.057, "HSE06": 0.048}, "atom_with_the_most_spin_in_its_sphere": {"r²SCAN": "In 13", "LAK": "In 13", "HSE06": "In 13"}, "nuclei,_which_are_any_H_and_the_atoms_with_the_most_spin_or_contact_density": [{"nucleus": "¹H of atom 155", "neighbours_(and_how_many_O_each_metal_has)": "Zn at 1.65 Å (4 O), In at 1.85 Å (4 O); nearest O at 2.57 and 2.69 Å", "spin_in_s,_p_and_d": {"r²SCAN": "0.006 0.000 0.000", "LAK": "0.005 0.000 0.000", "HSE06": "0.004 0.000 0.000"}, "isotropic_coupling_MHz": {"r²SCAN": 21.8, "LAK": 18.6, "HSE06": 16.8}, "principal_values_MHz": {"r²SCAN": [20.1, 20.3, 25.1], "LAK": [16.8, 17.0, 21.8], "HSE06": [14.8, 14.9, 20.6]}}, {"nucleus": "¹¹⁵In of atom 13", "neighbours": "O at 2.16, 2.18, 2.26, 2.29 and 2.59 Å; nearest metal Zn at 2.86 Å", "from_the_defect_Å": 1.78, "in_the_perfect_film": "O at 2.03, 2.09, 2.11, 2.21 and 2.28 Å; nearest metal Zn at 2.92 Å", "moved_from_there_Å": 0.29, "spin_in_s,_p_and_d": {"r²SCAN": "0.088 0.068 0.008", "LAK": "0.096 0.079 0.005", "HSE06": "0.110 0.072 0.009"}, "isotropic_coupling_MHz": {"r²SCAN": 2683, "LAK": 2717, "HSE06": 3049}, "principal_values_MHz": {"r²SCAN": [2607, 2611, 2832], "LAK": [2632, 2638, 2881], "HSE06": [2963, 2968, 3216]}}, {"nucleus": "⁶⁷Zn of atom 66", "neighbours": "O at 1.92, 1.93 and 1.95 Å; nearest metal In at 2.86 Å", "from_the_defect_Å": 1.81, "in_the_perfect_film": "O at 1.88, 1.94, 1.95 and 1.96 Å; nearest metal In at 2.87 Å", "moved_from_there_Å": 0.25, "spin_in_s,_p_and_d": {"r²SCAN": "0.022 0.043 0.016", "LAK": "0.023 0.046 0.014", "HSE06": "0.025 0.045 0.013"}, "isotropic_coupling_MHz": {"r²SCAN": 95, "LAK": 96, "HSE06": 102}, "principal_values_MHz": {"r²SCAN": [83, 88, 113], "LAK": [84, 88, 116], "HSE06": [91, 94, 121]}}, {"nucleus": "¹⁷O of atom 153", "neighbours_(and_how_many_O_each_metal_has)": "Zn at 1.97 Å (4 O), Zn at 2.04 Å (4 O), Zn at 2.04 Å (4 O), In at 2.26 Å (5 O)", "from_the_defect_Å": 2.97, "in_the_perfect_film": "Zn at 2.01 Å (4 O), Zn at 2.04 Å (5 O), Zn at 2.09 Å (4 O), In at 2.21 Å (5 O)", "moved_from_there_Å": 0.12, "spin_in_s,_p_and_d": {"r²SCAN": "0.005 0.075 0.000", "LAK": "0.005 0.076 0.000", "HSE06": "0.006 0.078 0.000"}, "isotropic_coupling_MHz": {"r²SCAN": -41.5, "LAK": -45.2, "HSE06": -43.8}, "principal_values_MHz": {"r²SCAN": [-27.0, -27.2, -70.3], "LAK": [-31.4, -31.9, -72.2], "HSE06": [-28.6, -28.7, -74.3]}}, {"nucleus": "¹⁷O of atom 138", "neighbours_(and_how_many_O_each_metal_has)": "In at 2.10 Å (4 O), Zn at 2.10 Å (4 O), In at 2.14 Å (5 O), In at 2.59 Å (5 O)", "from_the_defect_Å": 2.38, "in_the_perfect_film": "Zn at 1.96 Å (4 O), In at 2.07 Å (5 O), In at 2.14 Å (5 O)", "moved_from_there_Å": 0.6, "spin_in_s,_p_and_d": {"r²SCAN": "0.005 0.044 0.000", "LAK": "0.005 0.048 0.000", "HSE06": "0.006 0.043 0.000"}, "isotropic_coupling_MHz": {"r²SCAN": -46.4, "LAK": -47.1, "HSE06": -49.1}, "principal_values_MHz": {"r²SCAN": [-37.4, -38.1, -63.8], "LAK": [-38.4, -38.7, -64.3], "HSE06": [-39.5, -40.6, -67.3]}}, {"nucleus": "¹¹⁵In of atom 20", "neighbours": "O at 2.07, 2.08, 2.10 and 2.13 Å; nearest metal Zn at 3.12 Å", "from_the_defect_Å": 2.37, "in_the_perfect_film": "O at 2.05, 2.14, 2.14, 2.16 and 2.23 Å; nearest metal Zn at 2.98 Å", "moved_from_there_Å": 0.38, "spin_in_s,_p_and_d": {"r²SCAN": "0.002 0.001 0.001", "LAK": "0.001 -0.001 0.002", "HSE06": "0.002 0.001 0.001"}, "isotropic_coupling_MHz": {"r²SCAN": 62.2, "LAK": 23.2, "HSE06": 58.8}, "principal_values_MHz": {"r²SCAN": [59.0, 60.0, 67.7], "LAK": [20.4, 20.8, 28.3], "HSE06": [55.1, 56.0, 65.4]}}, {"nucleus": "¹¹⁵In of atom 8", "neighbours": "O at 2.04, 2.09, 2.14, 2.23 and 2.26 Å; nearest metal Zn at 3.03 Å", "from_the_defect_Å": 3.67, "in_the_perfect_film": "O at 2.07, 2.09, 2.12, 2.25 and 2.35 Å; nearest metal Zn at 3.11 Å", "moved_from_there_Å": 0.21, "spin_in_s,_p_and_d": {"r²SCAN": "0.001 0.001 0.000", "LAK": "0.001 0.001 0.000", "HSE06": "0.001 0.001 0.000"}, "isotropic_coupling_MHz": {"r²SCAN": 29.6, "LAK": 17.4, "HSE06": 26.4}, "principal_values_MHz": {"r²SCAN": [27.9, 28.6, 32.2], "LAK": [15.7, 16.4, 20.2], "HSE06": [24.7, 25.3, 29.2]}}], "ESR_pattern's_standard_deviation_mT": {"whole": {"r²SCAN": 275.6, "LAK": 279.1, "HSE06": 313.2}, "without_the_nucleus_that_adds_most": {"r²SCAN": 7.6, "LAK": 3.6, "HSE06": 7.0}}, "run_times": ["r²SCAN single point with spin, and hyperfine couplings, in VASP (156 atoms): 2,154 s on 16 vCPUs (AMD EPYC).", "LAK single point with spin, and hyperfine couplings, in VASP (156 atoms): 2,681 s on 16 vCPUs (AMD EPYC).", "HSE06 single point with spin, and hyperfine couplings, in VASP (156 atoms): 3,205 s on 32 vCPUs (AMD EPYC)."]}